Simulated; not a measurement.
{"formula": "TbPO4", "space_group": "I4_1/amd", "property": "point defect", "of": {"defect": "Zr on Tb's site"}, "method": {"name": "HSE06 supercell at one k-point, with the atoms held where r²SCAN left them after a search in PBEsol, and corrected for its size", "program": "VASP 6.6.1, with our DFT code for the band gap and the permittivities, and pydefect 0.10.1 for the correction"}, "notes": ["Charges from +1 to −1 were calculated, in a supercell of 72 atoms whose images lie 9.8 Å apart. There, at one mean-value k-point, away from Γ, VASP relaxed 13 defect structures with PBEsol, and then, with r²SCAN, the best at each charge that the defect held. A relaxation stops, often at its first step in the second functional, once it is predicted to gain under 4 meV more in the first or 8 meV in the second, and that gain is counted. One that runs out of steps may have up to 50 meV left. The size correction (after Kumagai and Oba) uses a static permittivity of 8.1 to 9.1 by axis.", "Where Zr has a partly filled d or f shell, its levels are less sure, since its structures and spins come from semilocal functionals, and a hybrid too can misplace such a shell.", "Each charge's spin was chosen at a k-point that splits degenerate levels, and in PBEsol unless another came close there, so a higher one may be the true one. Only the nearest neighbours are listed, so longer bonds may be left out.", "The remaining notes are on the crystal's structure and ground state.", "Tb is calculated as trivalent, with its 4f electrons held in the core, so their moment and levels are left out. Its PAW file is pslibrary's, regenerated with an added f projector that was set by agreement with VASP.", "Tb's filled 4f level can really lie above the anions' bands, and narrow the gap greatly.", "The gap in r²SCAN is usually too narrow, unless a real 4f level lies inside it."], "caution": "Some of these results are doubtful; see the notes after them.", "structure": {"origin_choice": 2, "cell": {"a": 6.925, "c": 6.044}, "sites": [["Tb", "4a", 0, 0.75, 0.125], ["P", "4b", 0, 0.25, 0.375], ["O", "16h", 0, 0.0757, 0.2164]], "relaxed_in": "r²SCAN", "starting_structure": "a measured one from the Crystallography Open Database"}, "values": {"host_band_gap_eV": 7.88, "stable_charges": [1, 0, -1], "transition_levels": [{"charges": "+1/0", "above_valence_band_eV": 5.01, "below_conduction_band_eV": 2.87}, {"charges": "0/-1", "above_valence_band_eV": 7.14, "below_conduction_band_eV": 0.74}]}, "ground_state": {"method": "r²SCAN", "program": "our DFT code", "energy_above_hull_meV_per_atom": 0, "magnetic_order_without_4f_moments": "none"}, "notes_on_the_results": {"notes": ["VASP then ran HSE06 on three of the defect's structures and on the perfect cell, with the atoms held. Those are the states that were stable in r²SCAN or might become so, with any other spin that lay lowest in PBEsol but that neither of the two could hold, and the hybrid hasn't tested any other charge. The valence-band top is the perfect cell's highest level, moved by r²SCAN's step from its k-point to the true top, and the gap of 7.9 eV is HSE06's by our DFT code. The 4f electrons of Tb are held in the core, so any band edge, level or trapping that they would bring is left out.", "As the Fermi level rises through the gap, the defect's charge goes from +1 to 0, then −1. (+1/0) lies 5.01 eV above the valence-band top and 2.87 eV below the conduction-band bottom. (0/−1) lies 7.14 eV above the valence-band top and 0.74 eV below the conduction-band bottom.", "Counting from the valence-band top, the study from r²SCAN's energies, in the same gap, has (+1/0) at 5.13 eV; (0/−1) at 7.11 eV.", "At a charge of +1, it has 8 O at 2.22 to 2.28 Å, where Tb had 8 O at 2.32 to 2.39 Å. At a charge of 0, with one unpaired electron and 97% of the atoms' spin on one Zr, it has 8 O at 2.30 to 2.33 Å, where Tb had 8 O at 2.32 to 2.39 Å. At a charge of −1, with two unpaired electrons and 85% of the atoms' spin on one Zr, it has 8 O at 2.24 to 2.67 Å, where Tb had 8 O at 2.32 to 2.39 Å, and lies 0.3 Å off the site.", "HSE06 often makes so wide a gap too narrow, by a few tenths of an eV or, in the widest, by over 2 eV, so levels may lie further from one edge or both than is given, and one just inside the true gap may be missed.", "The remaining notes are on the crystal's structure and ground state.", "Only estimates put some other structures of this formula higher, so one may still be lower. They rest partly on a stored DFT result in VASP's r²SCAN, shifted by a fit to the scale of our DFT code's r²SCAN, and partly on a structure that a learned potential relaxed, and DFT didn't."], "on_the_method": {"known_error": "Twenty donors' levels were 0.13 eV from measured ones on average, but the eight deeper than 0.1 eV were 0.3 off and the worst 1.2."}}, "run_times": {"this_property": ["Our DFT code, r²SCAN single point (12 atoms, 4×4×4 k-mesh): 8 s on 4 vCPUs (Intel Xeon).", "Our DFT code, HSE06 single point with band energies (12 atoms, 32 k-points, bands at 2 k-points): 18 s on 16 vCPUs (Intel Xeon).", "Our DFT code, r²SCAN single point with band energies (12 atoms, 5×5×5 k-mesh, bands at 4 k-points): 9 s on 4 vCPUs (Intel Xeon).", "Our DFT code, r²SCAN DFPT Γ-point phonons, permittivity and Born charges with their ground state (12 atoms, 4×4×4 k-mesh): 43 s on 16 vCPUs (AMD EPYC).", "pydefect, finite-size charge corrections, 14 runs: 2 to 3 s each on 4 vCPUs, summing to 30 s.", "Its runs, timed or not, include those on the perfect crystal, and the semilocal search for the defect's structures."]}}